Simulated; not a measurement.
{"formula": "ErNi2P2", "space_group": "I4/mmm", "property": "electron–phonon coupling and superconductivity", "method": {"name": "Harmonic phonons and their coupling to the electrons by linear response in r²SCAN, without spin–orbit coupling, and then the isotropic Eliashberg equations, with an assumed μ* of 0.13, the conventional value (arXiv:cond-mat/9604124), which we take at the phonons' root mean square energy", "program": "our DFT code", "known_error": "In our tests on 39 superconductors it gave 0.3 to 5.5 times the measured transition temperature, and typically 1.3 times, on 20 its λ was typically 1.5 times the value inferred from experiment, and a few metals that hardly superconduct, or don't, got transitions of up to 12 K, but no crystal in those tests has 4f moments."}, "notes": ["The mesh of phonons stands for a supercell 12 Å wide. The electrons' smearing of 0.4 eV, with which the phonons were calculated, can hide a weak charge-density wave. For the sums over the Fermi surface, the phonons and their coupling were interpolated onto a much denser mesh.", "The 4f moments of Er, which would break the pairs and could remove any transition, are left out.", "A transition temperature of zero means that none was found down to 0.1 K.", "The remaining notes are on the crystal's structure and ground state.", "Er is calculated as trivalent, with its 4f electrons held in the core, so their moment and levels are left out. Its PAW file is pslibrary's, regenerated with an added f projector that was set by agreement with VASP."], "structure": {"cell": {"a": 3.838, "c": 9.266}, "sites": [["Er", "2a", 0, 0, 0], ["Ni", "4d", 0, 0.5, 0.25], ["P", "4e", 0, 0, 0.3769]], "relaxed_in": "r²SCAN", "starting_structure": "a calculated one from the Materials Project"}, "values": {"electron_phonon_coupling_lambda": 0.28, "lambda_by_the_element_that_moves": {"Er": 0.06, "Ni": 0.13, "P": 0.09}, "three_lowest_branches_share_of_lambda_percent": 21, "most_strongly_coupled_share_of_the_zone_that_gives_half_of_lambda_percent": 40, "superconducting_temperature_without_4f_moments_K": 0.0, "superconducting_temperature_at_other_mu_star_without_4f_moments_K": {"0.10": 0, "0.16": 0}, "superconducting_temperature_anisotropic_without_4f_moments_K": 0.0, "sommerfeld_coefficient_with_phonon_enhancement_mJ_per_K2_per_mol_of_formula_units": 4.6, "states_of_both_spins_at_fermi_level_per_eV_per_atom": 0.31, "plasma_energy_eV": 4.3, "root_mean_square_fermi_speed_1e6_m_per_s": 0.56, "coupling_weighted_logarithmic_mean_phonon_energy_meV": 21, "coupling_weighted_root_mean_square_phonon_energy_meV": 27, "lambda_times_mean_square_phonon_energy_meV2": 200, "phonon_energy_below_which_half_of_lambda_lies_meV": 18, "highest_phonon_energy_meV": 52}, "ground_state": {"method": "r²SCAN", "program": "our DFT code", "energy_above_hull_meV_per_atom": 0, "magnetic_order_without_4f_moments": "none"}, "notes_on_the_results": {"notes": ["With an eighth of the points on the mesh for the Fermi surface, λ comes out within 1%. The density of states on the mesh for the Fermi surface is 3% above the converged one, so λ is probably about as much too high. The figure that is given for the states at the Fermi level is the converged one, and not the mesh's. The phonons' own mesh wasn't refined. The phonons were calculated directly at none of the wavevectors that would double the primitive cell, so an instability there could be missed."]}, "run_times": {"this_property": ["Our DFT code, r²SCAN single point, 2 runs (5 atoms): 6 s (147 k-points) and 14 s (1,600 k-points) on 4 vCPUs (AMD EPYC).", "Our DFT code, r²SCAN relaxation (5 atoms, 576 k-points, 4 steps): 11 s on 4 vCPUs (AMD EPYC).", "Our DFT code, r²SCAN DFPT electron–phonon coupling with its ground state, Boltzmann resistivity and Eliashberg equations (5 atoms, 9×9×9 k-mesh, 3×3×3 q-mesh, 22×22×22 fine k- and q-mesh): 17 min on 60 vCPUs (Intel Xeon).", "Together these used 17 vCPU-hours."]}}